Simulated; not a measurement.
{"formula": "CaYPd4Sn2", "space_group": "P-6m2", "property": "electric field gradients and quadrupole couplings", "method": {"name": "r²SCAN", "program": "our DFT code", "known_error": "In our tests on 74 crystals, 83 quadrupole couplings of various elements lay typically 10% from the measured ones, and within 25% four times in five, though small ones can be far off."}, "notes": ["The gradients are for atoms at rest. Vzz is the tensor's principal value of largest size. A coupling is the size of eQVzz/h, for the isotope's tabulated quadrupole moment Q (Stone, IAEA, INDC(NDS)-0833, 2021). A site's number counts its element's sites in the structure's order.", "Spin–orbit coupling is left out, which can move the gradients at and beside Sn. In our tests it moved some heavy elements' by next to nothing, and Bi's in Bi₂Se₃ by over half."], "caution": "Some of these results are doubtful; see the notes after them.", "values": {"sites": {"Ca": {"Vzz_1e21_V_per_m2": -1.82, "asymmetry": 0.0, "Vzz_axis": "along c (towards a neighbouring Pd)", "isotope": "43Ca", "quadrupole_coupling_size_MHz": 1.8, "highest_NQR_line_MHz": 0.385}, "Y": {"Vzz_1e21_V_per_m2": -4.41, "asymmetry": 0.0}, "Pd1": {"Vzz_1e21_V_per_m2": null}, "Pd2": {"Vzz_1e21_V_per_m2": 4.33, "asymmetry": 0.0, "isotope": "105Pd", "quadrupole_coupling_size_MHz": 69.1, "highest_NQR_line_MHz": 20.7}, "Sn": {"Vzz_1e21_V_per_m2": 18.2, "asymmetry": 0.0}}}, "structure": {"cell": {"a": 4.566, "c": 9.05}, "sites": [["Ca", "1a", 0, 0, 0], ["Y", "1d", "1/3", "2/3", 0.5], ["Pd", "2g", 0, 0, 0.3354], ["Pd", "2h", "1/3", "2/3", 0.1772], ["Sn", "2i", "2/3", "1/3", 0.2502]], "relaxed_in": "r²SCAN", "starting_structure": "a calculated one from the Open Quantum Materials Database"}, "ground_state": {"method": "r²SCAN", "program": "our DFT code", "energy_above_hull_meV_per_atom": 11, "magnetic_order": "none"}, "notes_on_the_results": {"notes": ["In 10²¹ V/m², Vzz comes out as −0.18 (asymmetry 0.00) at Pd1. That isn't given as a value, since it changes much with the k-points.", "The gradient at Pd2 is what is left of large parts that cancel. In our repeats of gradients over 0.3 × 10²¹ V/m² that passed our other checks, our DFT code's and VASP's sizes differed by over a quarter at 3 of 36 sites of Pd and 12 of 55 of Pt.", "At Y, Pd2 and Sn, a coarser mesh of k-points may change the gradient by up to a quarter, or by 0.04 × 10²¹ V/m² where it is small."]}, "run_times": {"this_property": ["Our DFT code, r²SCAN single point with electric field gradients (8 atoms, 2,916 k-points): 22 s on 16 vCPUs (AMD EPYC).", "Our DFT code, r²SCAN single point with electric field gradients (8 atoms, 1,372 k-points): 34 s on 4 vCPUs (AMD EPYC).", "Together these used 8.1 vCPU-minutes."]}}